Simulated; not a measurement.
{"formula": "Ho3Cu4Sn4", "space_group": "C2/m", "property": "orbital make-up of the electronic states", "method": {"name": "r²SCAN, with Löwdin's projections of the states", "program": "our DFT code", "known_error": "In our tests on 61 crystals, our DFT code and VASP agreed within 0.05 eV on a centre and 1 point on a share nine times in ten, but another choice of orbitals often changes a share by 10 to 60% of itself, and typically moves a centre by 0.1 eV, or by 0.3 for an early metal's d and 0.7 for a metal's p."}, "notes": ["Our DFT code projects the states on free atoms' orbitals, made orthogonal by Löwdin's method, and our own script averages over energy, so counts and shares are approximate.", "A shell's centre is the mean energy of the middle 80% of its filled states, over all its element's atoms, and its marks are the means around their 10% and 90% points. Its count includes its share of the bonds, so a formally empty shell has one too.", "Energies are from the Fermi level, and states are counted down to −12 eV, or −17 for Ho 5d, Sn 5s and Sn 5p. A shell may have gaps between its marks, so its centre is a mean and needn't be a level. Weight in a distant band can pull a mark far out, and the centre too.", "Densities of states are of both spins, and are converged to about 5%, except beside narrow peaks and in dips. Those at the Fermi level are averaged over about 0.1 eV, so beside a steep edge they take in its tail.", "The rest of the states lies in shells that aren't named, such as most elements' outer s, or in no orbital, as between the atoms. Most metals' empty p shells aren't projected on, so their neighbours' counts and shares take in part of that weight.", "The d shell of Ho is wide enough to take in part of the neighbours' states, so its weight in the filled states and at the Fermi level can be too high.", "These states are calculated without spin–orbit coupling, which would split Sn 5p.", "The remaining notes are on the crystal's structure and ground state.", "Ho is calculated as trivalent, with its 4f electrons held in the core, so their moment and levels are left out. Its PAW file is pslibrary's, regenerated with an added f projector that was set by agreement with VASP.", "r²SCAN puts grey tin, the reference for Sn, about 0.1 eV per atom too far below white tin, the metal (against the real difference in Mehl et al., arXiv:2010.07168). So a metal's formation energy can be about 0.1 eV too high for each Sn atom, as our fit to measured intermetallics also finds, with a wide scatter. That changes its energy above the hull only where elemental Sn is a competing phase.", "The ground state's values with spin–orbit coupling are our DFT code's without it, plus the changes that VASP finds in r²SCAN, since our DFT code can't add it with our PAW files that hold 4f electrons in the core."], "values": {"filled_shells": {"Ho 5d": {"electrons_per_atom": 2.3, "centre_eV": -2.46, "lower_mark_eV": -7.0, "upper_mark_eV": -0.5}, "Cu 3d": {"electrons_per_atom": 9.7, "centre_eV": -3.23, "lower_mark_eV": -4.0, "upper_mark_eV": -2.3}, "Sn 5s": {"electrons_per_atom": 1.4, "centre_eV": -7.96, "lower_mark_eV": -9.5, "upper_mark_eV": -3.6}, "Sn 5p": {"electrons_per_atom": 3.2, "centre_eV": -2.83, "lower_mark_eV": -5.6, "upper_mark_eV": -0.8}}, "states_at_the_fermi_level_per_eV_per_atom": 0.2, "mean_states_per_eV_per_atom_in_ranges_from_the_fermi_level": {"−1.5 to 0 eV": 0.51, "−0.3 to 0 eV": 0.25, "0 to 0.3 eV": 0.17, "0 to 1.5 eV": 0.28}, "shares_at_the_fermi_level_percent": {"Ho 5d": 48, "Sn 5p": 31, "Cu 3d": 12, "Sn 5s": 2, "the rest": 8}, "states_at_the_fermi_level_per_eV_per_atom_of_its_element": {"Ho 5d": 0.35, "Cu 3d": 0.065, "Sn 5s": 0.011, "Sn 5p": 0.17}}, "structure": {"cell": {"a": 16.072, "b": 4.417, "c": 6.916, "beta": 114.97}, "sites": [["Ho", "2a", 0, 0, 0], ["Ho", "4i", 0.131, 0, 0.644], ["Cu", "4i", 0.318, 0, 0.6246], ["Cu", "4i", 0.3399, 0, 0.0196], ["Sn", "4i", 0.217, 0, 0.2015], ["Sn", "4i", 0.4913, 0, 0.6942]], "relaxed_in": "r²SCAN", "starting_structure": "a calculated one from the Materials Project"}, "ground_state": {"method": "r²SCAN", "program": "our DFT code", "energy_above_hull_meV_per_atom": 9, "magnetic_order_without_4f_moments": "none"}, "notes_on_the_results": {"notes": ["Within 1.5 eV of the Fermi level the density of states, per eV and atom and averaged over about 0.1 eV, is highest (0.81) at −1.45 eV. Within 1.5 eV of the Fermi level it is lowest (0.16) at +0.20 eV."]}, "run_times": {"this_property": ["Our DFT code, r²SCAN single point with density of states (11 atoms, 486 k-points, 2,816-point k-mesh for the density of states): 1.8 min on 16 vCPUs (AMD EPYC)."]}}